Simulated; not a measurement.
{"formula": "Pd6Au5Bi", "space_group": "Immm", "property": "Mössbauer parameters", "of": {"nucleus": "197Au"}, "method": {"name": "r²SCAN", "program": "dft", "known_error": "Those of linear gold(I) were 11 to 38% too small, and those of square-planar gold(III) up to 1.9 mm/s off, most of all where the measured one is near zero."}, "notes": ["Spin–orbit coupling is left out, which can move the gradients at and beside Au and Bi. In our tests it moved some heavy elements' by next to nothing, and Bi's in Bi₂Se₃ by over half.", "Where the asymmetry is near 1, the signs and Vzz's axis say little."], "caution": "Some of these results are doubtful; see the notes after them.", "structure": {"cell": {"a": 4.261, "b": 7.467, "c": 12.658}, "sites": [["Pd", "4g", 0, 0.2532, 0], ["Pd", "8l", 0, 0.2464, 0.3353], ["Au", "2b", 0, 0.5, 0.5], ["Au", "4i", 0, 0, 0.1645], ["Au", "4j", 0.5, 0, 0.3219], ["Bi", "2c", 0.5, 0.5, 0]], "relaxed_in": "r²SCAN", "starting_structure": "a calculated one from the Alexandria database"}, "values": {"sites": {"Au1": {"isomer_shift_mm_per_s": null, "quadrupole_splitting_mm_per_s": 0.37, "Vzz_1e21_V_per_m2": 3.03, "asymmetry": 0.99}, "Au2": {"isomer_shift_mm_per_s": null, "quadrupole_splitting_mm_per_s": 0.09, "Vzz_1e21_V_per_m2": 0.85, "asymmetry": 0.27, "Vzz_axis": "along b"}, "Au3": {"isomer_shift_mm_per_s": null, "quadrupole_splitting_mm_per_s": 0.72, "Vzz_1e21_V_per_m2": 6.22, "asymmetry": 0.77, "Vzz_axis": "along c"}}}, "ground_state": {"method": "r²SCAN", "program": "dft", "energy_above_hull_meV_per_atom": 0, "magnetic_order": "none"}, "notes_on_the_results": {"notes": ["The parameters are for atoms at rest. Velocities are for the γ ray of 77.3 keV. The splitting has the sign of eQVzz, for the ground level's tabulated quadrupole moment Q of +547 mb (Stone, IAEA, INDC(NDS)-0833, 2021). A site's number counts its element's sites in the structure's order.", "At Au1 the isomer shift comes out as +0.28 mm/s.", "At Au1 the asymmetry is so near 1 that the quadrupole splitting and Vzz have no sign.", "At Au2 the isomer shift comes out as +0.26 mm/s.", "At Au2, a coarser mesh of k-points changes the quadrupole splitting by 0.02 mm/s.", "At Au3 the isomer shift comes out as +0.74 mm/s.", "By Löwdin's projections in the DFT code, Au1's d orbitals hold 9.75 electrons, and dxy + dx²−y² − (dxz + dyz)/2 − dz² is +0.02, with z along the axis of Vzz; Au2's d orbitals hold 9.76 electrons, and dxy + dx²−y² − (dxz + dyz)/2 − dz² is 0.00, with z along the axis of Vzz; Au3's d orbitals hold 9.74 electrons, and dxy + dx²−y² − (dxz + dyz)/2 − dz² is +0.01, with z along the axis of Vzz. These counts move charge from anions to cations, so they compare only between sites with like neighbours, and to about 0.03 electron. A positive imbalance makes Vzz more positive, but uneven p orbitals, which aren't counted, often outweigh it.", "The isomer shift is against a source in Pt, from the density at the nucleus by a straight line that is fitted to the measured shifts of 12 sites. It misses those by nearly a fifth of their range, so the shift isn't given as a value."]}, "run_times": {"this_property": ["r²SCAN single point with electric field gradients (12 atoms, 960 k-points): 2.4 min on 4 vCPUs (Intel Xeon).", "r²SCAN single point with electric field gradients on a coarser k-mesh as a check (12 atoms, 480 k-points): 60 s on 4 vCPUs (Intel Xeon).", "r²SCAN single point (12 atoms, 480 k-points): 17 s on 16 vCPUs (AMD EPYC).", "Together these used 18 vCPU-minutes."]}}